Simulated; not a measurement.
{"formula": "Na3Al(HPO4)(PO4)(OH)", "space_group": "C2/m", "property": "dielectric response", "method": {"name": "r²SCAN perturbation theory, at 0 K", "program": "dft"}, "notes": ["Harmonic stretches of bonds to H lie several per cent above the real ones.", "Any group that turns in the real crystal, and would add to the static permittivity, is held here in one orientation.", "The indices and the reflectance, at normal incidence, hold well below the gap and above the vibrations, and the polarisability is by Clausius and Mossotti's relation. A single permittivity is a mean over directions, and the single index and the reflectance follow from the mean electronic permittivity. The principal indices are listed lowest first, and the birefringence is their spread.", "Tensors have x along a and y in the plane of a and b, and a Born tensor is that of the atom at its site's listed position, with a row for each direction of the field. An element's sites are numbered in the structure's order.", "The listed frequencies are harmonic, at Γ and transverse, with each degenerate set given once. Stability away from Γ wasn't calculated.", "The remaining notes are on the crystal's structure and ground state.", "The gap in r²SCAN is typically 20 to 30% too narrow, by our tests."], "structure": {"cell": {"a": 15.23, "b": 7.046, "c": 7.018, "beta": 96.65}, "sites": [["Na", "4e", 0.25, 0.25, 0], ["Na", "4h", 0, 0.2349, 0.5], ["Na", "4i", 0.3874, 0, 0.7866], ["Al", "4f", 0.25, 0.25, 0.5], ["H", "4i", 0.0612, 0, 0.8971], ["H", "4i", 0.1916, 0, 0.6789], ["P", "4i", 0.1201, 0, 0.207], ["P", "4i", 0.3782, 0, 0.2752], ["O", "4i", 0.0264, 0, 0.2604], ["O", "4i", 0.1197, 0, 0.9791], ["O", "4i", 0.2414, 0, 0.6059], ["O", "4i", 0.3338, 0, 0.0697], ["O", "4i", 0.4781, 0, 0.2876], ["O", "8j", 0.1511, 0.321, 0.6163], ["O", "8j", 0.1715, 0.1799, 0.2733]], "relaxed_in": "r²SCAN", "starting_structure": "a calculated one from the Materials Project"}, "values": {"static_permittivity": 7.22, "electronic_permittivity": 2.33, "ionic_permittivity": 4.9, "refractive_index": 1.52, "principal_refractive_indices": [1.514, 1.515, 1.546], "birefringence": 0.032, "reflectance_below_the_gap": 0.043, "electronic_polarisability_Å3_per_formula_unit": 13.7, "static_permittivity_tensor": [[5.85, 0, 1.94], [0, 7.65, 0], [1.94, 0, 8.16]], "electronic_permittivity_tensor": [[2.37, 0, 0.04], [0, 2.29, 0], [0.04, 0, 2.32]], "born_charges_e": [{"site": "Na1", "mean": 1.06, "tensor": [[1.05, 0.05, -0.04], [0.05, 1.02, -0.15], [0.01, -0.18, 1.12]]}, {"site": "Na2", "mean": 1.05, "tensor": [[1.09, 0, 0.02], [0, 1.04, 0], [0.01, 0, 1.03]]}, {"site": "Na3", "mean": 1.1, "tensor": [[1.07, 0, -0.03], [0, 1.1, 0], [-0.04, 0, 1.13]]}, {"site": "Al", "mean": 3.07, "tensor": [[3.02, 0.06, 0.17], [-0.15, 3.2, 0.63], [-0.08, 0.23, 2.99]]}, {"site": "H1", "mean": 0.81, "tensor": [[1.17, 0, 0.7], [0, 0.32, 0], [0.72, 0, 0.92]]}, {"site": "H2", "mean": 0.44, "tensor": [[0.31, 0, 0.01], [0, 0.56, 0], [0.01, 0, 0.44]]}, {"site": "P1", "mean": 3.23, "tensor": [[3.42, 0, 0.2], [0, 3.11, 0], [0.39, 0, 3.15]]}, {"site": "P2", "mean": 3.17, "tensor": [[3.38, 0, -0.1], [0, 3.05, 0], [-0.01, 0, 3.09]]}, {"site": "O1", "mean": -1.56, "tensor": [[-2.31, 0, -0.05], [0, -1.02, 0], [-0.16, 0, -1.34]]}, {"site": "O2", "mean": -1.46, "tensor": [[-1.34, 0, -0.39], [0, -0.83, 0], [-0.32, 0, -2.22]]}, {"site": "O3", "mean": -1.38, "tensor": [[-1.03, 0, -0.04], [0, -1.85, 0], [0, 0, -1.27]]}, {"site": "O4", "mean": -1.49, "tensor": [[-1.27, 0, -0.22], [0, -1.12, 0], [-0.3, 0, -2.07]]}, {"site": "O5", "mean": -1.47, "tensor": [[-2.2, 0, -0.11], [0, -1.08, 0], [-0.05, 0, -1.11]]}, {"site": "O6", "mean": -1.66, "tensor": [[-1.64, 0.42, 0.31], [0.47, -1.91, -0.57], [0.33, -0.46, -1.44]]}, {"site": "O7", "mean": -1.62, "tensor": [[-1.54, -0.47, -0.37], [-0.43, -1.84, -0.39], [-0.42, -0.41, -1.48]]}], "infrared_active_frequencies_cm-1": [38, 69, 104, 111, 137, 147, 160, 169, 172, 176, 185, 196, 205, 208, 231, 240, 250, 256, 276, 308, 310, 323, 340, 354, 363, 385, 411, 416, 444, 476, 484, 488, 548, 556, 558, 574, 587, 606, 606, 668, 680, 809, 887, 915, 978, 1013, 1055, 1076, 1078, 1105, 1147, 1243, 3002, 3774], "permittivity_that_each_adds": [0.73, 0.66, 0.53, 0.03, 0.02, 0.03, 0.13, 0.19, 0.2, 0.08, 0.02, 0.01, 0.08, 0.16, 0.04, 0.08, 0.08, 0.18, 0.01, 0.1, 0.05, 0.04, 0.08, 0.0, 0.07, 0.1, 0.14, 0.0, 0.07, 0.03, 0.02, 0.06, 0.04, 0.07, 0.01, 0.15, 0.03, 0.01, 0.02, 0.03, 0.05, 0.01, 0.01, 0.13, 0.03, 0.04, 0.0, 0.04, 0.05, 0.06, 0.04, 0.02, 0.03, 0.0], "other_optical_frequencies_cm-1": [114, 118, 140, 156, 158, 177, 178, 186, 206, 207, 231, 236, 239, 250, 263, 268, 292, 313, 321, 366, 408, 444, 464, 481, 500, 528, 555, 570, 576, 599, 629, 657, 772, 894, 926, 968, 998, 1001, 1083, 1113, 1125, 1169, 1291, 2942, 3775], "highest_polar_longitudinal_frequency_cm-1": 3777}, "ground_state": {"method": "r²SCAN", "program": "dft", "energy_above_hull_meV_per_atom": 0, "magnetic_order": "none"}, "notes_on_the_results": {"notes": ["Of the 4.90 that the ions add to the mean permittivity, 0.73 comes from the vibration at 38 cm⁻¹ (kinetic energy 93% Na), 0.66 from that at 69 cm⁻¹ (79% Na and 16% O) and 0.53 from that at 104 cm⁻¹ (46% Na and 45% O). The polar vibrations' mean frequency, weighted by what each adds and taken over inverse squares, is 81 cm⁻¹.", "The lowest optical vibration's kinetic energy is 93% Na, and the highest one's 94% H.", "The structure's symmetry forbids piezoelectricity."], "on_the_method": {"known_error": "In our tests against measurements, in r²SCAN, electronic permittivities of main-group and closed-shell compounds were typically 4% too high (65 crystals), and static ones under 20 were 4% off (85, mostly measured at room temperature), but no tested crystal was molecular or hydrogen-bonded."}}, "run_times": {"this_property": ["r²SCAN DFPT Γ-point phonons, permittivity and Born charges with their ground state (34 atoms, 36 k-points, further k-points of its own for the field's response): 1.8 min on 16 vCPUs (Intel Xeon)."]}}